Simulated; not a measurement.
{"formula": "RhPdGa", "space_group": "I4mm", "property": "electric field gradients and quadrupole couplings", "method": {"name": "r²SCAN", "program": "our DFT code", "known_error": "In our tests on 74 crystals, 83 quadrupole couplings of various elements lay typically 10% from the measured ones, and within 25% four times in five, though small ones can be far off."}, "notes": ["The gradients are for atoms at rest. Vzz is the tensor's principal value of largest size. A coupling is the size of eQVzz/h, for the isotope's tabulated quadrupole moment Q (Stone, IAEA, INDC(NDS)-0833, 2021).", "The gradient at Pd is what is left of large parts that cancel. In our repeats of gradients over 0.3 × 10²¹ V/m² that passed our other checks, our DFT code's and VASP's sizes differed by over a quarter at 3 of 36 sites of Pd and 12 of 55 of Pt."], "caution": "Some of these results are doubtful; see the notes after them.", "values": {"sites": {"Rh": {"Vzz_1e21_V_per_m2": 0.47, "asymmetry": 0.0}, "Pd": {"Vzz_1e21_V_per_m2": -0.86, "asymmetry": 0.0, "isotope": "105Pd", "quadrupole_coupling_size_MHz": 13.7, "highest_NQR_line_MHz": 4.12}, "Ga": {"Vzz_1e21_V_per_m2": -1.16, "asymmetry": 0.0, "Vzz_axis": "along c", "isotope": "69Ga", "quadrupole_coupling_size_MHz": 4.8, "highest_NQR_line_MHz": 2.4}}}, "structure": {"cell": {"a": 2.914, "c": 9.978}, "sites": [["Rh", "2a", 0, 0, 0], ["Pd", "2a", 0, 0, 0.305], ["Ga", "2a", 0, 0, 0.6456]], "relaxed_in": "r²SCAN", "starting_structure": "a calculated one from the Alexandria database"}, "ground_state": {"method": "r²SCAN", "program": "our DFT code", "energy_above_hull_meV_per_atom": 83, "magnetic_order": "none"}, "notes_on_the_results": {"notes": ["By Löwdin's projections, Ga's p orbital along the axis of Vzz holds 0.78 electrons, and the two across it 0.70 each on average. These counts move charge from anions to cations, so they compare only between sites with like neighbours, and to about 0.03 electron. In our tests an imbalance of under 0.2 electron followed the gradient poorly.", "At Rh and Pd, a coarser mesh of k-points may change the gradient by up to a quarter, or by 0.04 × 10²¹ V/m² where it is small."]}, "run_times": {"this_property": ["Our DFT code, r²SCAN single point with electric field gradients (3 atoms, 24,696 k-points): 21 s on 16 vCPUs (AMD EPYC).", "Our DFT code, r²SCAN single point with electric field gradients (3 atoms, 9,600 k-points): 36 s on 4 vCPUs (AMD EPYC).", "Our DFT code, r²SCAN single point (3 atoms, 6,561 k-points): 31 s on 4 vCPUs (AMD EPYC).", "Together these used 10 vCPU-minutes."]}}